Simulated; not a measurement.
{"formula": "In2(BF4)F", "space_group": "Cm", "property": "refractive index and optical absorption", "method": {"name": "r²SCAN+rVV10 by independent particles, moved to HSE06's gap, without excitons, local fields, phonons or spin–orbit coupling", "program": "dft", "known_error": "In our tests on 54 crystals with direct gaps over 1.2 eV, it missed the refractive index measured below the gap by 3% on average, while Abbe numbers were about a quarter too high, and absorption near the edge was often only half the measured."}, "notes": ["Local fields would lower the index and the absorption most for light polarised perpendicular to its layers. In our tests on four layered semiconductors, that index less the one within the layers was 0.2 to 0.6 too high, so a large birefringence may be half the real one, and a small one many times too small or of the wrong sign.", "The onsets share the error of HSE06's gap. In our tests on 31 oxides and halides of Zn, Cd, Ga, In, Ge, Sn or Sb, HSE06's gap was nearly always narrower than the measured one, by 0.55 eV on average.", "Coordinates of k are in the reciprocal axes of the conventional cell.", "The remaining notes are on the crystal's structure and ground state.", "The gap of a halide in r²SCAN+rVV10 is typically 25 to 35% too narrow, by our tests."], "values": {"refractive_index_at_long_wavelengths": 2.33, "electronic_permittivity": 6.28, "refractive_index_at_589_nm": 2.31, "refractive_index_at_589_nm_by_polarisation": {"along a": 3.49, "perpendicular to the ab plane": 1.69, "along b": 1.75}, "birefringence_at_long_wavelengths": 1.968, "birefringence_at_589_nm": 1.799, "abbe_number": null, "onset_of_direct_absorption_at_1_per_μm_eV": 1.5, "onset_above_band_gap_eV": 0.0, "onset_of_direct_absorption_at_10_per_μm_eV": 1.52, "direct_absorption_at_589_nm_per_μm": 24, "efficiency_of_an_ideal_solar_cell_0.5_μm_thick_by_direct_absorption_percent": 32.1}, "structure": {"cell": {"a": 5.496, "b": 8.391, "c": 5.816, "beta": 104.47}, "sites": [["In", "4b", 0, 0.2232, 0], ["B", "2a", 0.3703, 0, 0.4653], ["F", "2a", 0.1222, 0, 0.3071], ["F", "2a", 0.5452, 0, 0.3303], ["F", "2a", 0.9545, 0, 0.8119], ["F", "4b", 0.3922, 0.1382, 0.6023]], "relaxed_in": "r²SCAN+rVV10", "starting_structure": "a calculated one from the Alexandria database"}, "ground_state": {"method": "r²SCAN+rVV10", "program": "dft", "energy_above_hull_meV_per_atom": 38, "magnetic_order": "none"}, "notes_on_the_results": {"notes": ["Every transition is moved up by 0.34 eV, which makes the least direct gap 1.50 eV, as in HSE06. That is also its band gap.", "The transition across r²SCAN+rVV10's least direct gap, at the zone-boundary point k = (0, 1, 0.5), is allowed: its Kane energy 2|p|²/m is 7.74 eV, as a mean over polarisations.", "Some polarisation reaches 1 per μm at 1.50 eV, and at 5.55 eV all of them do, a spread of 4.05 eV. The first polarisation lies along a and the last perpendicular to the ab plane, 89° apart.", "Up to 8 eV, the mean ε₂, smoothed by 0.1 eV, has peaks of 11 at 1.7 eV and 3.5 at 7.0 eV.", "Light of 589 nm lies above the direct gap, so the index there is the real part of a complex one, which we haven't tested and which can change fast with the wavelength. The mean index doesn't rise from 656 nm to 486, where it is 2.48 and 1.79, so it has no Abbe number.", "The mean indices, the absorption, its onsets and the efficiency are from n and k averaged over the three principal polarisations, whose permittivities are the eigenvalues of the complex tensor. The electronic permittivity is the mean of those eigenvalues in the static limit, and so needn't be the mean index squared. At 589 nm the three polarisations have indices of 1.69, 1.75 and 3.49, and coefficients 4πk/λ of 0.09, 0.29 and 71 per μm. The onsets that are given for single polarisations are for linear ones, which needn't be these. Where the polarisations differ much, a real film or powder can be far from their mean, depending on its grains' size and orientation.", "Sunlight (AM1.5G) offers 29.1 mA/cm² above the band gap of 1.50 eV, of which a film 500 nm thick on a mirror, with no reflection at its front, absorbs 29.0. With only the radiative loss of a perfect absorber with that gap, a film's efficiency would be 32.1%."]}, "run_times": {"this_property": ["HSE06 single point with band energies (8 atoms, 135 k-points, bands at 3 k-points): 19 s on 16 vCPUs (AMD EPYC).", "r²SCAN+rVV10 single point with independent-particle optics (8 atoms, 128 k-points, 64-point k-mesh for the optics, 60 bands, k·p interpolation between the k-points): 32 s on 4 vCPUs (AMD EPYC).", "r²SCAN+rVV10 single point with independent-particle optics (8 atoms, 128 k-points, 1 k-point for the optics, 12 empty bands): 22 s on 4 vCPUs (AMD EPYC).", "Together these used 8.7 vCPU-minutes."]}}